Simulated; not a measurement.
{"material": "amorphous HfAl₂O₅", "defect": "Be in place of Al", "method": "These results are calculated by density functional theory, in the hybrid HSE06 unless a key names another functional. The film is modelled by 6 periodic cells, with no surface, which were chosen from 8 for a low energy and a wide gap. First the learned potential PET-MAD-S 1.6 quenched them from the melt at about 70 K/ps, with springs to keep hot anions from pairing. r²SCAN then aged each by keeping whichever of over 100 local disturbances lowered it, and r²SCAN+rVV10 relaxed it to zero stress. Plain r²SCAN then relaxed its atoms once more. Each site is a random Al atom of a cell. The film only relaxes about the defect, and isn't melted or annealed with it, so an impurity that was there during growth may be bonded otherwise. Our plane-wave PAW DFT code relaxed each charge at fixed volume and spin, first in r²SCAN (500 eV) from distorted starts and from the neighbouring charges' structures, and then in HSE06 (450 eV) from the best of those, at the k-point (¼, ¼, ¼), with Γ too for the band edges. Spin–orbit coupling and zero-point motion are left out. Charged cells have Kumagai and Oba's correction, and vertical levels that of Gake et al., both in our own code, with the film's dielectric constants from perturbation theory in r²SCAN, at Γ in one to three of its cells.", "known_error": "In our tests, mostly on vacancies, H and main-group guests in oxides and nitrides, a site's thermodynamic level in HSE06 moved by 0.05 eV in VASP at the same structures (root mean square), by 0.2 in a cell four times as large, and by 0.2 with 60% more starts, which moved a mean of six sites by 0.1. Most hardly moved, and a few by 1 eV or more. Those starts moved HSE06's vertical levels by 0.4 eV, and formation energies in both HSE06 and r²SCAN by 0.2, apart from two sites in Si₃N₄. Where we compared them, HSE06's gaps of such cells lay from about 1.5 eV under measured ones (SiO₂ and AlN) to about 1 over (Nb₂O₅), so whether a level near an edge is in a real film's gap isn't settled.", "check_against_measurements": "In HSE06, eleven vertical levels in amorphous oxides were 0.9 eV from measured absorption, photoemission and detrapping energies (root mean square), which misses our bar of 0.6, though an absorption also has the attraction that these leave out. The error in a change was 1.2 eV, against 2.1 for predicting none. HSE06's thermodynamic levels in two silicate glasses failed against redox potentials in melts: under 80% of pairs were in order, and changes were worse than predicting none. A melt compensates each charge and these cells don't, and the errors follow the defect's charge, by about 1 eV for each unit.", "definitions": "A level is the Fermi level at which two relaxed charges are equal in energy, whatever barrier lies between them. A vertical level keeps the atoms of its first charge, and has no attraction between electron and hole. Each method's edges are its own highest filled and lowest empty levels of the same cell with nothing added. They can be tail states, and they and the film's own traps can lie on the miscoordinated atoms that a fast quench leaves. U is the level at which a charge gains an electron less that at which it loses one. It is given only at sites where every carrier is on or beside the defect, and the spin on the Be changes in both steps with no bond between anions made or broken, so its mean needn't be the difference of the mean levels. A carrier counts as spread if under about half of it lies in a sphere of 15 atoms' volume. So small a cell can't hold a shallow, hydrogen-like state. A state with no unpaired electron is spin-restricted. Each method has its own state of each charge, which is the lowest that it found, except that one with a spread carrier has to be 0.7 eV lower to count, and one with a carrier trapped elsewhere 0.5 eV. Charges that weren't tried can be lower, as the film itself can trap further carriers. A bond is any contact within 0.45 Å of the covalent radii's sum that no third atom bridges at over 80°. Formation energies have the Fermi level at the method's own valence edge, and exchange atoms with hcp Be and fcc Al. They leave out what the glass itself gained, where undoing the defect shows a gain. If the Be held all the change, its formal valence would be the charge plus 3. An atom's spin or share is that in its Voronoi cell.", "charges_tried": ["0", "−1"], "site": "2 of 6", "place_angstrom": [5.08, 3.78, 8.22], "bonds_of_the_Al_that_was_there_in_r2scan": "O at 1.77, O at 1.78, O at 1.85, O at 1.90, O at 1.94 Å", "the_host_cells_atoms_by_number_of_bonds_in_r2scan": {"Al": {"4": 13, "5": 8, "6": 7}, "Hf": {"6": 6, "7": 7, "8": 1}, "O": {"2": 2, "3": 49, "4": 19}}, "structure_before_relaxing_made_from_the_r2scan_host": {"lattice_angstrom": [[10.732, -0.236, -0.228], [-0.23, 10.615, 0.02], [-0.227, 0.023, 10.949]], "positions_angstrom": {"Al1": [4.7, 9.43, 9.65], "Al2": [2.92, 1.14, 8.83], "Al3": [5.49, 3.4, 0.52], "Al4": [5.31, 6.59, 3.25], "Al5": [2.24, 4.52, 8.93], "Al6": [5.73, 9.26, 7.14], "Al7": [6.22, 8.2, 0.74], "Al8": [2.58, 7.55, 4.81], "Al9": [5.25, 9.54, 4.17], "Al10": [9.05, 7.23, 0.06], "Al11": [7.95, 2.32, 3.15], "Al12": [4.5, 2.11, 3.25], "Al13": [7.86, 7.38, 3.32], "Al14": [5.04, 6.18, 6.59], "Al15": [5.91, 1.43, 9.15], "Al16": [9.43, 2.27, 7.7], "Al17": [-0.6, 1.37, 5.15], "Al18": [4.65, 0.27, 1.13], "Al19": [2.67, 4.89, 3.55], "Al20": [10.55, 3.86, 3.59], "Al21": [0.62, 2.43, 10.45], "Al22": [8.09, 4.91, 1.52], "Al23": [1.06, 1.83, 2.57], "Al24": [8.66, 4.99, 9.36], "Al25": [5.43, 4.01, 4.84], "Al26": [6.66, 6.83, 8.88], "Al27": [0.74, 5.28, 6.14], "Hf28": [8.53, -0.19, 9.1], "Hf29": [0.55, 10.45, 7.16], "Hf30": [2.9, 3.01, 6.3], "Hf31": [6.69, 1.67, 5.87], "Hf32": [3.79, 6.57, 0.07], "Hf33": [2.6, 7.97, 8.03], "Hf34": [10.46, 7.96, 4.89], "Hf35": [9.47, 9.7, 1.72], "Hf36": [1.23, 9.52, 10.48], "Hf37": [2.37, 10.08, 3.18], "Hf38": [0.43, 5.35, 0.76], "Hf39": [8.85, 2.06, 0.38], "Hf40": [9.8, 7.6, 8.19], "Hf41": [8.47, 5.2, 6.17], "O42": [7.37, 1.32, 10.04], "O43": [5.61, 3.12, 9.79], "O44": [8.56, 1.0, 2.12], "O45": [9.34, 3.96, -0.15], "O46": [6.26, 10.12, 8.63], "O47": [1.96, 6.53, 0.77], "O48": [9.52, 6.05, 1.44], "O49": [4.96, 7.33, 1.59], "O50": [9.13, 8.64, 3.42], "O51": [10.24, 9.81, 8.72], "O52": [1.07, 6.51, 4.94], "O53": [5.51, 7.72, 10.0], "O54": [2.69, 1.59, 3.19], "O55": [4.2, 3.96, 3.42], "O56": [10.38, 6.22, 6.79], "O57": [1.9, 4.11, 4.96], "O58": [4.45, 4.78, 0.48], "O59": [4.18, 9.16, 7.9], "O60": [0.35, -0.11, 5.1], "O61": [10.02, 4.21, 5.24], "O62": [8.95, 3.92, 7.9], "O63": [4.89, 0.15, 2.99], "O64": [1.16, 4.1, 10.24], "O65": [5.64, 5.45, 8.22], "O66": [8.44, 1.53, 4.71], "O67": [5.61, 9.82, 0.44], "O68": [3.46, 6.46, 3.61], "O69": [-0.24, 8.7, 0.62], "O70": [7.01, 5.95, 2.56], "O71": [1.09, 4.65, 2.64], "O72": [3.33, 3.12, 8.55], "O73": [2.4, 1.25, 7.08], "O74": [1.44, 8.68, 6.45], "O75": [8.18, 8.29, 9.41], "O76": [8.15, 6.2, 7.97], "O77": [7.16, 3.35, 1.19], "O78": [6.3, 2.51, 3.73], "O79": [7.91, 8.2, 1.21], "O80": [7.03, 3.76, 5.82], "O81": [9.57, 8.8, 6.56], "O82": [0.73, 0.12, 2.37], "O83": [0.29, 2.5, 1.15], "O84": [4.73, 2.02, 1.36], "O85": [9.45, 0.06, -0.01], "O86": [5.92, 10.25, 5.67], "O87": [3.42, 6.95, 6.39], "O88": [2.99, 6.09, 9.05], "O89": [5.65, 2.14, 7.56], "O90": [9.93, 6.18, 9.88], "O91": [-0.16, 1.77, 6.82], "O92": [1.49, 4.33, 7.38], "O93": [4.53, 2.18, 5.2], "O94": [6.24, 8.18, 3.67], "O95": [9.89, 1.83, 9.33], "O96": [4.4, 0.63, 9.7], "O97": [8.98, 3.76, 2.75], "O98": [2.82, 10.04, 1.22], "O99": [1.99, 10.06, 8.61], "O100": [8.11, 1.12, 7.39], "O101": [6.15, 7.59, 7.14], "O102": [7.46, 5.95, 10.43], "O103": [1.76, 1.18, 10.21], "O104": [3.13, 8.56, 10.18], "O105": [1.31, 8.53, 3.74], "O106": [0.9, 7.92, 9.18], "O107": [0.13, 2.37, 3.92], "O108": [3.63, 9.02, 4.52], "O109": [5.69, 5.81, 4.9], "O110": [8.69, 6.62, 4.74], "O111": [4.43, 4.34, 6.48], "Be112": [5.08, 3.78, 8.22]}}, "gap_in_hse06_ev": 5.89, "gap_in_r2scan_ev": 4.81, "levels": [{"charges": "0/−1", "above_valence_edge_in_hse06_ev": 0.95, "below_conduction_edge_in_hse06_ev": 4.94, "above_valence_edge_in_r2scan_ev": 0.3, "notes_on_hse06": ["Here the spin changes on the atoms beside the Be, and hardly on the Be itself."]}], "vertical_levels": [{"from_charge": "0", "to_charge": "−1", "above_valence_edge_in_hse06_ev": 3.1, "below_conduction_edge_in_hse06_ev": 2.79}], "states_in_hse06": [{"charge": "0", "unpaired_electrons": 1, "carriers": "on or beside the defect", "lowest_of_the_charges_tried_at_fermi_levels": "below 0.95 eV", "formation_energy_in_r2scan_ev": 3.87, "bonds_of_the_added_Be": "O at 1.57, O at 1.69, O at 1.78, O at 1.83 Å", "atoms_with_most_spin": [{"atom": "O43", "spin": 0.67, "from_the_added_atom_angstrom": 1.8, "bonds": "Al at 1.82, Be at 1.83, Al at 1.91 Å"}, {"atom": "O72", "spin": 0.27, "from_the_added_atom_angstrom": 2.3, "bonds": "Al at 1.81, Al at 1.92, Hf at 2.33 Å"}], "other_minima": [{"uncorrected_energy_over_this_in_hse06_ev": 0.06, "unpaired_electrons": 1}], "unpaired_electrons_tried_in_either_method": [1], "starts": {"HSE06": 4, "r²SCAN": 9}, "largest_force_ev_per_angstrom": 0.031, "relaxed_positions_of_atoms_that_moved_over_0.15_angstrom": {"Al3": [5.34, 3.42, 0.53], "O42": [7.3, 1.52, 9.93], "O43": [5.27, 3.16, 9.69], "O58": [4.29, 4.78, 0.52], "O65": [5.77, 5.37, 8.18], "O72": [3.3, 3.0, 8.7], "O77": [7.06, 3.47, 0.97], "O85": [9.25, 0.08, 0.0], "O89": [5.75, 2.3, 7.54], "Be112": [5.35, 3.87, 8.0]}}, {"charge": "−1", "unpaired_electrons": 0, "lowest_of_the_charges_tried_at_fermi_levels": "above 0.95 eV", "formation_energy_in_r2scan_ev": 4.16, "correction_included_in_hse06_ev": 0.21, "bonds_of_the_added_Be": "O at 1.54, O at 1.55, O at 1.68 Å", "unpaired_electrons_tried_in_either_method": [0], "starts": {"HSE06": 2, "r²SCAN": 7}, "largest_force_ev_per_angstrom": 0.015, "relaxed_positions_of_atoms_that_moved_over_0.15_angstrom": {"Al15": [5.83, 1.61, 9.18], "O43": [5.53, 3.23, 9.84], "O72": [3.2, 2.99, 8.56], "O89": [5.75, 2.38, 7.61], "O111": [4.35, 4.42, 6.26], "Be112": [5.45, 3.83, 8.41]}}]}